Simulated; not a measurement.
{"material": "amorphous Zr₀.₆Al₀.₄O₁.₈ on InSb", "family": "amorphous insulators on silicon, germanium and other cubic channels", "design": {"channel": "InSb", "host": "Zr", "guest": "Al", "share": 0.4, "nitrogen": 0}, "what": "one cell of amorphous Zr₀.₆Al₀.₄O₁.₈", "formula": "Al16Zr24O72", "method": "Quenched from the melt with the learned potential PET-MAD, which also gave the vibrations, and relaxed with its cell in r²SCAN (our DFT code). The gap with vibrations is from one snapshot, so its difference from the gap at rest is noisy. A gap is at Γ. It passes over one filled level for every 20 anions, and up to as many empty ones that are spread over fewer than ten atoms. The optical permittivity is from r²SCAN in VASP.", "check_against_measurements": {"summary": "This method failed its check, against internal photoemission from one group on 12 channels and photoemission from seven groups on silicon. Between channels, a change in the insulator's conduction edge over the channel's valence edge was 0.68 eV off (root mean square), where 0.5 was allowed and predicting no change gives 0.70. A change of insulator was 0.69 eV off for electrons, against 0.64, and 0.87 for holes, against 0.92. Without silica, both were about twice as far off as predicting no change. Against internal photoemission, the conduction edges of insulators other than silica lay 0.5 eV too low on silicon, on average, and 0.5 eV too high on germanium. Barriers for holes were 0.7 eV too high on average, and Al₂O₃'s and HfO₂'s on silicon 0.9 to 2.3 eV too high. Nine of the alloy channels weren't compared, SiGe among them. The channel's gap, which the barrier for electrons subtracts, is unchecked, as are the density, the permittivity and the bonds.", "properties": {}}, "caveats": ["By our own rule, a cell is partly crystallised if its cations' strongest Bragg peak is over half a perfect crystal's. Glassy ones have 0.15 to 0.4 of it, and some lie between.", "The hybrid's gaps of these glasses can miss those of real films by about 2 eV either way. Silica's is 9.9 eV against a measured 8.9 (Afanas'ev and Stesmans, 2000)."], "quench_ps": 14.1, "partly_crystallised": false, "density_g_cm3": 4.353, "optical_permittivity_zz": 3.725, "gap_ev": {"r2scan": 4.447, "hse06": 5.55, "dielectric_dependent_pbe0": 6.503, "dielectric_dependent_pbe0_with_vibrations": 6.147}, "cations": {"Al": {"anions_around": 4.625, "median_bond_angstrom": 1.798}, "Zr": {"anions_around": 6.542, "median_bond_angstrom": 2.134}}, "largest_force_left_ev_angstrom": 0.05, "structure_from_learned_potential": {"lattice_angstrom": [[11.357, 0.0, 0.0], [0.0, 11.357, 0.0], [0.0, 0.0, 11.357]], "sites_fractional": [["O", 0.7173, 0.8962, 0.7992], ["O", 0.5262, 0.2277, 0.2506], ["O", 0.7099, 0.6836, 0.6821], ["Zr", 0.1755, 0.4135, 0.2405], ["Al", 0.0421, 0.2372, 0.7169], ["O", 0.4726, 0.7504, 0.78], ["O", 0.0453, 0.3039, 0.2719], ["Zr", 0.3427, 0.7162, 0.1547], ["Al", 0.3767, 0.4661, 0.9835], ["O", 0.3088, 0.1167, 0.0604], ["Al", 0.8207, 0.4036, 0.8228], ["O", 0.516, 0.7605, 0.1404], ["O", 0.8431, 0.312, 0.9672], ["Al", 0.817, 0.6013, 0.6069], ["Al", 0.1178, 0.5807, 0.9844], ["Al", 0.5054, 0.5951, 0.3992], ["Zr", 0.8707, 0.948, 0.8928], ["O", 0.2272, 0.4609, 0.4282], ["Zr", 0.8857, 0.2807, 0.3273], ["O", 0.5143, 0.9758, 0.8886], ["O", 0.0791, 0.9053, 0.8895], ["O", 0.6437, 0.69, 0.9622], ["Zr", 0.8748, 0.9668, 0.1847], ["Zr", 0.4079, 0.2647, 0.1277], ["O", 0.493, 0.1611, 0.7504], ["O", 0.0371, 0.1393, 0.8478], ["O", 0.1027, 0.1199, 0.6392], ["Al", 0.8061, 0.8179, 0.6946], ["O", 0.5101, 0.6692, 0.541], ["O", 0.2449, 0.5032, 0.906], ["O", 0.9264, 0.7166, 0.6138], ["O", 0.3054, 0.4162, 0.1172], ["O", 0.7677, 0.9258, 0.3431], ["O", 0.2419, 0.8381, 0.2455], ["O", 0.3425, 0.8613, 0.0204], ["Zr", 0.2017, 0.9624, 0.0207], ["Zr", 0.2049, 0.5057, 0.7325], ["O", 0.3993, 0.3209, 0.9038], ["O", 0.8978, 0.085, 0.0374], ["O", 0.7292, 0.3754, 0.4192], ["O", 0.0676, 0.7417, 0.3983], ["Al", 0.8985, 0.1868, 0.8983], ["O", 0.8855, 0.2227, 0.5035], ["O", 0.5407, 0.8479, 0.3779], ["O", 0.8281, 0.8548, 0.0372], ["O", 0.9784, 0.9547, 0.4717], ["Zr", 0.5067, 0.353, 0.7523], ["Zr", 0.0551, 0.7702, 0.733], ["O", 0.9774, 0.6457, 0.0694], ["O", 0.104, 0.3736, 0.7089], ["Zr", 0.8893, 0.7941, 0.4313], ["O", 0.7851, 0.2906, 0.1749], ["O", 0.1745, 0.6401, 0.6123], ["O", 0.6492, 0.1188, 0.4164], ["O", 0.5185, 0.9309, 0.6112], ["Al", 0.2978, 0.9195, 0.3628], ["Al", 0.3124, 0.1488, 0.3711], ["O", 0.8271, 0.4623, 0.6646], ["Al", 0.1166, 0.0163, 0.7731], ["O", 0.3844, 0.2404, 0.4715], ["O", 0.8045, 0.622, 0.4532], ["Zr", 0.5631, 0.2873, 0.4106], ["O", 0.7589, 0.5572, 0.1047], ["O", 0.8869, 0.4702, 0.2752], ["O", 0.4185, 0.6173, 0.0125], ["O", 0.164, 0.597, 0.2608], ["O", 0.9359, 0.9339, 0.7227], ["O", 0.6825, 0.337, 0.7908], ["O", 0.0747, 0.4497, 0.0761], ["O", 0.872, 0.5186, 0.9087], ["Zr", 0.5855, 0.5879, 0.1085], ["Zr", 0.895, 0.4407, 0.0927], ["Zr", 0.8157, 0.0467, 0.4808], ["Zr", 0.0681, 0.7463, 0.1998], ["O", 0.7751, 0.8805, 0.5537], ["O", 0.9033, 0.7913, 0.2514], ["Al", 0.4739, 0.8224, 0.5141], ["Zr", 0.824, 0.6812, 0.9759], ["O", 0.3804, 0.6417, 0.3215], ["Al", 0.5569, 0.6533, 0.6961], ["O", 0.0924, 0.631, 0.8332], ["Al", 0.1099, 0.0014, 0.5389], ["O", 0.761, 0.105, 0.8813], ["O", 0.2532, 0.0395, 0.8526], ["O", 0.1528, 0.9051, 0.6574], ["Al", 0.3434, 0.3889, 0.5013], ["Zr", 0.4069, 0.1192, 0.8987], ["O", 0.4031, 0.0288, 0.3191], ["Zr", 0.2174, 0.6527, 0.4335], ["O", 0.8891, 0.7584, 0.8301], ["O", 0.5395, 0.1799, 0.0207], ["O", 0.4723, 0.4464, 0.4305], ["O", 0.2795, 0.2538, 0.2641], ["O", 0.8871, 0.1052, 0.3034], ["O", 0.1883, 0.6998, 0.0596], ["O", 0.7346, 0.1122, 0.6347], ["Zr", 0.5001, 0.8017, 0.9378], ["O", 0.6917, 0.029, 0.1535], ["O", 0.3201, 0.8146, 0.4745], ["O", 0.3457, 0.4164, 0.6529], ["Zr", 0.7112, 0.1756, 0.055], ["Zr", 0.7591, 0.2938, 0.6158], ["Al", 0.7601, 0.5178, 0.3478], ["O", 0.5302, 0.5208, 0.7638], ["O", 0.518, 0.4275, 0.0734], ["O", 0.059, 0.9243, 0.1363], ["Zr", 0.6069, 0.0194, 0.7258], ["O", 0.8943, 0.2722, 0.7547], ["O", 0.2117, 0.0375, 0.4259], ["O", 0.6226, 0.5736, 0.2978], ["O", 0.5846, 0.3076, 0.5897], ["Zr", 0.5911, 0.9927, 0.3041]]}, "structure_after_r2scan": {"lattice_angstrom": [[11.325, -0.258, 0.116], [-0.258, 11.183, -0.003], [0.116, -0.003, 11.371]], "sites_fractional": [["O", 0.709, 0.8878, 0.8048], ["O", 0.5172, 0.2614, 0.2444], ["O", 0.6979, 0.668, 0.6915], ["Zr", 0.1819, 0.4136, 0.2241], ["Al", 0.0417, 0.2397, 0.7172], ["O", 0.4755, 0.7538, 0.7997], ["O", 0.0274, 0.3183, 0.2256], ["Zr", 0.3455, 0.727, 0.1615], ["Al", 0.4009, 0.4813, 0.9587], ["O", 0.3014, 0.1105, 0.0571], ["Al", 0.8246, 0.4012, 0.8251], ["O", 0.5169, 0.8138, 0.168], ["O", 0.8426, 0.3102, 0.9696], ["Al", 0.8081, 0.5975, 0.6102], ["Al", 0.135, 0.5927, 0.9778], ["Al", 0.5132, 0.618, 0.4042], ["Zr", 0.8693, 0.9455, 0.8915], ["O", 0.2317, 0.4587, 0.4201], ["Zr", 0.8807, 0.2812, 0.3199], ["O", 0.5192, 0.9863, 0.8919], ["O", 0.0719, 0.9011, 0.8838], ["O", 0.6512, 0.6999, 0.9881], ["Zr", 0.8769, 0.9645, 0.1819], ["Zr", 0.4047, 0.2717, 0.1165], ["O", 0.4934, 0.1613, 0.7468], ["O", 0.0368, 0.1402, 0.8459], ["O", 0.1018, 0.1251, 0.6365], ["Al", 0.7984, 0.8141, 0.6965], ["O", 0.4876, 0.6571, 0.5699], ["O", 0.2645, 0.5265, 0.8995], ["O", 0.9169, 0.7182, 0.6135], ["O", 0.3137, 0.4245, 0.1042], ["O", 0.7594, 0.9121, 0.3403], ["O", 0.2373, 0.8334, 0.262], ["O", 0.3553, 0.8687, 0.0248], ["Zr", 0.2008, 0.9483, 0.0149], ["Zr", 0.2166, 0.5132, 0.7282], ["O", 0.3938, 0.3123, 0.9007], ["O", 0.9, 0.0833, 0.0349], ["O", 0.7325, 0.3725, 0.415], ["O", 0.0589, 0.7272, 0.3977], ["Al", 0.8997, 0.1856, 0.9018], ["O", 0.8849, 0.2237, 0.4965], ["O", 0.5461, 0.7991, 0.4026], ["O", 0.8382, 0.8497, 0.0379], ["O", 0.9713, 0.9559, 0.4672], ["Zr", 0.5055, 0.3473, 0.7458], ["Zr", 0.0494, 0.7689, 0.7297], ["O", 0.9785, 0.6406, 0.0765], ["O", 0.1106, 0.3777, 0.7166], ["Zr", 0.8841, 0.7918, 0.4327], ["O", 0.7771, 0.2838, 0.1784], ["O", 0.1715, 0.6371, 0.6067], ["O", 0.6447, 0.1109, 0.4003], ["O", 0.5135, 0.9322, 0.6179], ["Al", 0.2952, 0.9184, 0.3758], ["Al", 0.3166, 0.1484, 0.3617], ["O", 0.8387, 0.4611, 0.6644], ["Al", 0.1146, 0.0183, 0.77], ["O", 0.3849, 0.2433, 0.4643], ["O", 0.7918, 0.6195, 0.459], ["Zr", 0.5651, 0.2766, 0.4065], ["O", 0.76, 0.5376, 0.0974], ["O", 0.8876, 0.4793, 0.2745], ["O", 0.4325, 0.6328, 0.0339], ["O", 0.1717, 0.5974, 0.249], ["O", 0.93, 0.935, 0.7211], ["O", 0.679, 0.3484, 0.7896], ["O", 0.0907, 0.4586, 0.0594], ["O", 0.886, 0.5171, 0.9065], ["Zr", 0.5929, 0.5785, 0.1161], ["Zr", 0.9129, 0.4387, 0.0951], ["Zr", 0.8006, 0.045, 0.4727], ["Zr", 0.0657, 0.745, 0.2053], ["O", 0.7665, 0.8774, 0.5563], ["O", 0.9011, 0.7885, 0.2532], ["Al", 0.4647, 0.8116, 0.5371], ["Zr", 0.8311, 0.6726, 0.9806], ["O", 0.3838, 0.6436, 0.3206], ["Al", 0.5424, 0.6429, 0.7196], ["O", 0.1005, 0.6383, 0.8317], ["Al", 0.1011, 0.0062, 0.536], ["O", 0.7596, 0.1008, 0.8818], ["O", 0.2519, 0.0328, 0.8468], ["O", 0.1459, 0.908, 0.6508], ["Al", 0.3531, 0.3969, 0.4914], ["Zr", 0.4028, 0.1197, 0.8982], ["O", 0.4115, 0.0201, 0.327], ["Zr", 0.2156, 0.6486, 0.4278], ["O", 0.8818, 0.7534, 0.8278], ["O", 0.5365, 0.18, 0.0227], ["O", 0.4863, 0.4571, 0.4287], ["O", 0.2726, 0.2508, 0.2563], ["O", 0.8872, 0.1025, 0.3009], ["O", 0.1889, 0.7239, 0.0572], ["O", 0.7296, 0.1148, 0.6295], ["Zr", 0.5158, 0.8152, 0.9509], ["O", 0.6909, 0.0176, 0.1516], ["O", 0.3171, 0.8118, 0.4836], ["O", 0.3536, 0.4195, 0.6456], ["Zr", 0.7059, 0.1691, 0.0567], ["Zr", 0.7631, 0.297, 0.6109], ["Al", 0.7583, 0.5181, 0.3468], ["O", 0.4976, 0.5183, 0.8123], ["O", 0.5257, 0.4292, 0.0527], ["O", 0.0626, 0.9241, 0.138], ["Zr", 0.6087, 0.0188, 0.7308], ["O", 0.893, 0.2699, 0.7551], ["O", 0.2102, 0.0393, 0.4244], ["O", 0.6293, 0.5839, 0.2953], ["O", 0.5892, 0.3152, 0.587], ["Zr", 0.5846, 0.9382, 0.2908]]}, "run_times": ["r²SCAN and HSE06 on the channel's crystal in our DFT code (8 atoms): 59 s on 16 vCPUs (AMD EPYC).", "melt, quench and vibrations of the glass with PET-MAD, 6 runs (112 atoms): 2,454 to 3,212 s each on 4 vCPUs (AMD EPYC).", "r²SCAN relaxation of the glass in our DFT code, 6 runs (112 atoms): 98 to 473 s each on 16 vCPUs (AMD EPYC, Intel Xeon).", "levels of the glass in our DFT code, once with HSE06 and twice with dielectric-dependent PBE0, 6 runs (112 atoms): 279 to 484 s each on 16 vCPUs (AMD EPYC, Intel Xeon).", "melt and quench of the insulator on the channel with PET-MAD, 10 runs (282 atoms): 693 to 4,387 s each on 16 vCPUs (AMD EPYC, Intel Xeon).", "r²SCAN relaxation of the stack in our DFT code, 10 runs (282 atoms): 493 to 1,653 s each on 16 vCPUs (AMD EPYC, Intel Xeon)."]}